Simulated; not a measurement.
{"formula": "RhBi4", "space_group": "P4/nbm", "property": "electric field gradients and quadrupole couplings", "method": {"name": "r²SCAN+rVV10", "program": "dft", "known_error": "In our tests on 74 crystals, 83 quadrupole couplings of various elements lay typically 10% from the measured ones, and within 25% four times in five, though small ones can be far off."}, "notes": ["The gradients are for atoms at rest. Vzz is the tensor's principal value of largest size. A coupling is the size of eQVzz/h, for the isotope's tabulated quadrupole moment Q (Stone, IAEA, INDC(NDS)-0833, 2021, and for Bi arXiv:2503.19488). The gradients are calculated with harder PAW data than usual, which can change the gradients at elements other than Bi by about a tenth.", "Spin–orbit coupling is left out, which can move the gradients at and beside Bi. In our tests it moved some heavy elements' by next to nothing, and Bi's in Bi₂Se₃ by over half."], "caution": "Some of these results are doubtful; see the notes after them.", "structure": {"origin_choice": 2, "cell": {"a": 6.63, "c": 6.127}, "sites": [["Rh", "2a", 0.25, 0.25, 0], ["Bi", "8m", 0.0734, 0.9266, 0.2484]], "relaxed_in": "r²SCAN+rVV10", "starting_structure": "a calculated one from the Alexandria database"}, "values": {"sites": {"Rh": {"Vzz_1e21_V_per_m2": -2.74, "asymmetry": 0.0}, "Bi": {"Vzz_1e21_V_per_m2": -19.0, "asymmetry": 0.38, "Vzz_axis": "at right angles to c", "isotope": "209Bi", "quadrupole_coupling_size_MHz": 194, "highest_NQR_line_MHz": 31.9}}}, "ground_state": {"method": "r²SCAN+rVV10", "program": "dft", "energy_above_hull_meV_per_atom": 57, "magnetic_order": "none"}, "notes_on_the_results": {"notes": ["By Löwdin's projections, Bi's p orbital along the axis of Vzz holds 1.07 electrons, and the two across it 0.99 each on average. These counts move charge from anions to cations, so they compare only between sites with like neighbours, and to about 0.03 electron. In our tests an imbalance of under 0.2 electron followed the gradient poorly.", "At Rh, a coarser mesh of k-points may change the gradient by up to a quarter, or by 0.04 × 10²¹ V/m² where it is small.", "The remaining notes are on the crystal's structure and ground state.", "Another structure of this formula, one from the Materials Project in space group Ia-3d, lies 52 meV per atom below the crystal.", "Spin–orbit coupling takes the ground state's density of states at the Fermi level from 0.55 to 0.41 per eV per atom."]}, "run_times": {"this_property": ["r²SCAN+rVV10 single point with electric field gradients, 2 runs (10 atoms, 800 eV cutoff): 30 s (1,458 k-points) and 41 s (686 k-points) on 16 vCPUs.", "r²SCAN+rVV10 single point (10 atoms, 320 k-points): 25 s on 4 vCPUs (AMD EPYC).", "Together these used 21 vCPU-minutes."]}}